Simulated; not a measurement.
{"formula": "BaCaO2", "space_group": "Pnma", "property": "Raman spectrum", "method": {"name": "harmonic modes at Γ, from force constants, Born charges and Raman tensors by perturbation theory in r²SCAN, with Placzek's formula for a powder's areas at 532 nm and 300 K, off resonance", "program": "The DFT code, with our own scripts for the modes, their symmetries and their areas", "known_error": "In our tests on 40 insulators, half of 110 measured Raman lines were met within 1.4%, and nine in ten within 7%; the line of largest area was the one that is measured strongest in 8 of 10 crystals (whose spectra we took from memory), and no efficiency was set against a measured one."}, "notes": ["Strongest means of largest area. Widths aren't calculated, and a narrow line may stand taller.", "Only a few kinds of bond are examined in naming a mode's motion, so it may also stretch others.", "The remaining notes are on the crystal's structure and ground state.", "The gap in r²SCAN is typically 20 to 30% too narrow, by our tests."], "caution": "Some of these results are doubtful; see the notes after them.", "structure": {"cell": {"a": 6.256, "b": 3.713, "c": 12.127}, "sites": [["Ba", "4c", 0.0896, 0.25, 0.1421], ["Ca", "4c", 0.413, 0.25, 0.8926], ["O", "4c", 0.1561, 0.25, 0.752], ["O", "4c", 0.2158, 0.25, 0.4817]], "relaxed_in": "r²SCAN", "starting_structure": "a calculated one from the Materials Project"}, "values": {"lines_allowed_by_symmetry": 24, "strongest_line_cm-1": 110, "strongest_line_percent_of_area": 19, "strongest_line_efficiency_1e-9_per_cm_per_sr": 24, "total_efficiency_1e-9_per_cm_per_sr": 130, "lines": [{"frequency_cm-1": 50, "symmetry": "B1g", "area_percent_of_strongest": 7, "kinetic_energy_and_motion": "Ba 89%"}, {"frequency_cm-1": 61, "symmetry": "Ag", "area_percent_of_strongest": 75, "kinetic_energy_and_motion": "Ba 84%"}, {"frequency_cm-1": 67, "symmetry": "B3g", "area_percent_of_strongest": 82, "kinetic_energy_and_motion": "Ba 99%"}, {"frequency_cm-1": 98, "symmetry": "B2g", "area_percent_of_strongest": 2, "kinetic_energy_and_motion": "Ba 88%"}, {"frequency_cm-1": 108, "symmetry": "B2g", "area_percent_of_strongest": 1, "kinetic_energy_and_motion": "Ba 96%"}, {"frequency_cm-1": 110, "symmetry": "Ag", "area_percent_of_strongest": 100, "kinetic_energy_and_motion": "Ba 93%"}, {"frequency_cm-1": 165, "symmetry": "B3g", "area_percent_of_strongest": 20, "kinetic_energy_and_motion": "O 95%"}, {"frequency_cm-1": 170, "symmetry": "B1g", "area_percent_of_strongest": 13, "kinetic_energy_and_motion": "O 59%, Ca 31%"}, {"frequency_cm-1": 180, "symmetry": "Ag", "area_percent_of_strongest": 27, "kinetic_energy_and_motion": "O 63%, Ca 23%"}, {"frequency_cm-1": 183, "symmetry": "B3g", "area_percent_of_strongest": "<1", "kinetic_energy_and_motion": "Ca 68%, O 31%"}, {"frequency_cm-1": 195, "symmetry": "B1g", "area_percent_of_strongest": 11, "kinetic_energy_and_motion": "O 62%, Ca 38%"}, {"frequency_cm-1": 217, "symmetry": "B2g", "area_percent_of_strongest": 2, "kinetic_energy_and_motion": "Ca 55%, O 41%"}, {"frequency_cm-1": 222, "symmetry": "Ag", "area_percent_of_strongest": 1, "kinetic_energy_and_motion": "Ca 51%, O 47%"}, {"frequency_cm-1": 246, "symmetry": "B2g", "area_percent_of_strongest": 38, "kinetic_energy_and_motion": "Ca 77%; stretches Ca–O"}, {"frequency_cm-1": 256, "symmetry": "Ag", "area_percent_of_strongest": 35, "kinetic_energy_and_motion": "O 71%, Ca 27%"}, {"frequency_cm-1": 296, "symmetry": "B2g", "area_percent_of_strongest": 6, "kinetic_energy_and_motion": "O 74%, Ca 25%; stretches Ca–O"}, {"frequency_cm-1": 316, "symmetry": "Ag", "area_percent_of_strongest": 25, "kinetic_energy_and_motion": "Ca 51%, O 46%; stretches Ca–O"}, {"frequency_cm-1": 334, "symmetry": "B2g", "area_percent_of_strongest": 7, "kinetic_energy_and_motion": "O 87%"}, {"frequency_cm-1": 354, "symmetry": "B3g", "area_percent_of_strongest": 14, "kinetic_energy_and_motion": "O 74%, Ca 26%; stretches Ca–O"}, {"frequency_cm-1": 355, "symmetry": "B1g", "area_percent_of_strongest": 4, "kinetic_energy_and_motion": "O 74%, Ca 26%; stretches Ca–O"}, {"frequency_cm-1": 359, "symmetry": "Ag", "area_percent_of_strongest": 8, "kinetic_energy_and_motion": "O 79%, Ca 20%; stretches Ca–O"}, {"frequency_cm-1": 361, "symmetry": "Ag", "area_percent_of_strongest": 48, "kinetic_energy_and_motion": "O 87%; stretches Ca–O"}, {"frequency_cm-1": 449, "symmetry": "B2g", "area_percent_of_strongest": 4, "kinetic_energy_and_motion": "O 94%"}, {"frequency_cm-1": 502, "symmetry": "B2g", "area_percent_of_strongest": 4, "kinetic_energy_and_motion": "O 85%; stretches Ca–O"}], "optical_modes_by_where_symmetry_allows_them": {"Raman": "8Ag + 4B1g + 8B2g + 4B3g", "infrared": "7B1u + 3B2u + 7B3u", "neither Raman nor infrared": "4Au"}, "mean_electronic_permittivity": 3.79}, "ground_state": {"method": "r²SCAN", "program": "dft", "energy_above_hull_meV_per_atom": 59, "magnetic_order": "none"}, "notes_on_the_results": {"notes": ["The line at 67 cm⁻¹ is 82% as strong as the strongest, so a small error could make them change places.", "In the vibration at 110 cm⁻¹, with the largest move of an atom taken as 0.1 Å, the first-order changes of length include −0.03 to +0.04 Å for Ca–O (2.29 to 2.43 Å long, and changing most at 2.34) and −0.05 to +0.06 Å for Ba–O (2.73 to 2.95 Å long, and changing most at 2.95).", "A separate calculation of its harmonic spectrum, by frozen waves, found no imaginary mode at its own wavevectors."]}, "run_times": {"this_property": ["r²SCAN DFPT Γ-point phonons, permittivity and Born charges with their ground state (16 atoms, 30 k-points, further k-points of its own for the field's response): 34 s on 16 vCPUs (AMD EPYC).", "r²SCAN DFPT Raman tensors and χ⁽²⁾ with their ground state (16 atoms, 30 k-points, 56-point k-mesh for the density and further k-points of its own for the field's response): 31 s on 16 vCPUs (AMD EPYC).", "Together these used 17 vCPU-minutes."]}}